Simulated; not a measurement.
{"formula": "V2Mo2O11", "space_group": "R-3m", "property": "effective masses", "method": {"name": "r²SCAN+rVV10 without spin–orbit coupling or phonons, as the bare bands' conductivity masses, averaged over each edge's carriers at 300 K", "program": "The DFT code and BoltzTraP2 26.3.1"}, "notes": ["A carrier's mass is the harmonic mean over directions.", "The distance to the next band is the least at one k-point, among the states within 0.1 eV of the edge.", "Coordinates of k are in the reciprocal axes of the conventional cell."], "caution": "Some of these results are doubtful; see the notes after them.", "structure": {"cell": {"a": 5.393, "c": 24.456}, "sites": [["V", "6c", 0, 0, 0.1304], ["Mo", "6c", 0, 0, 0.387], ["O", "6c", 0, 0, 0.317], ["O", "9d", 0.5, 0, 0.5], ["O", "18h", 0.1559, 0.8441, 0.0795]], "relaxed_in": "r²SCAN+rVV10", "starting_structure": "a calculated one from the Open Quantum Materials Database"}, "values": {"electron_mass_mₑ": 0.95, "electron_masses_by_direction_mₑ": {"in the ab plane": 0.83, "along c": 1.3}, "electron_density_of_states_mass_mₑ": 1.4, "effective_density_of_conduction_states_at_300_K_per_cm3": 4.2e+19, "conduction_bottom_at": "Γ", "distance_to_the_next_conduction_band_eV": 0.0, "hole_mass_mₑ": 3.1, "hole_masses_by_direction_mₑ": {"in the ab plane": 2.3, "along c": 15}, "hole_density_of_states_mass_mₑ": 5.4, "effective_density_of_valence_states_at_300_K_per_cm3": 3.2e+20, "valence_top_at": "zone-boundary point k = (0, 0, 1.5)", "distance_to_the_next_valence_band_eV": 0.02}, "ground_state": {"method": "r²SCAN+rVV10", "program": "dft", "energy_above_hull_meV_per_atom": 114, "magnetic_order": "none"}, "notes_on_the_results": {"notes": ["Two bands meet at the conduction bottom.", "The valence band comes within 0.02 eV of its top at Γ too.", "The gap of these bands, 0.95 eV, is well under HSE06's with spin–orbit coupling, 1.74, so their edges may be other states than the real ones, or have other shapes.", "The remaining notes are on the crystal's structure and ground state.", "At its size, the gap in r²SCAN+rVV10 is typically 20 to 40% too narrow, by our tests, and can be under half the real one."], "on_the_method": {"known_error": "We have no test on bands as narrow as its holes', whose masses depend strongly on the functional, and whose real carriers often hop as small polarons."}}, "run_times": {"this_property": ["r²SCAN+rVV10 single point with band energies, 5 runs (15 atoms, 108 k-points): from 5 s (bands at 35 k-points) to 15 s (bands at 320 k-points) on 16 vCPUs (AMD EPYC), summing to 51 s.", "r²SCAN+rVV10 single point with band energies (15 atoms, 108 k-points, bands at 8 k-points): 8 s on 4 vCPUs (AMD EPYC).", "BoltzTraP2, band interpolation and Boltzmann transport (15 atoms, 9 bands, 438 irreducible k-points): 24 s on 4 vCPUs (AMD EPYC).", "Together these used 16 vCPU-minutes."]}}